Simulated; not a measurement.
{"formula": "Ag2CdGeTe4", "space_group": "I-42m", "property": "band gap under pressure", "method": {"name": "r²SCAN+rVV10, from cells of slightly less and more volume with the shape and atoms relaxed, at 0 K", "program": "dft", "known_error": "In our tests of r²SCAN on nine mostly stiff crystals without moments, the gap's dE/d ln V was on average 1.0 eV from the measured one and its dE/dP 7 meV per GPa, though a soft crystal's error per GPa can be many times that."}, "notes": ["The remaining notes are on the crystal's structure and ground state.", "r²SCAN+rVV10 puts Cu's and Ag's filled d levels too high, so such a compound's gap is typically 0.6 to 1.1 eV too narrow, and can close."], "caution": "Some of these results are doubtful; see the notes after them.", "values": {"gap_slope_with_pressure_meV_per_GPa": 42.6, "gap_slope_with_log_volume_eV": -1.98, "least_direct_gap_slope_with_log_volume_eV": -1.98, "hydrostatic_bulk_modulus_GPa": 46.5}, "structure": {"cell": {"a": 6.323, "c": 12.663}, "sites": [["Ag", "4d", 0, 0.5, 0.25], ["Cd", "2a", 0, 0, 0], ["Ge", "2b", 0, 0, 0.5], ["Te", "8i", 0.2335, 0.2335, 0.3756]], "relaxed_in": "r²SCAN+rVV10", "starting_structure": "a calculated one from the Open Quantum Materials Database"}, "ground_state": {"method": "r²SCAN+rVV10", "program": "dft", "energy_above_hull_meV_per_atom": 12, "band_gap_eV": 0.1, "band_gap_with_spin_orbit_eV": 0.0, "magnetic_order": "none"}, "notes_on_the_results": {"notes": ["With 1% less and more volume (steps of 0.01 in ln V), and the shape and atoms relaxed, the pressure changes by +0.48 and −0.45 GPa, which is a bulk modulus of 46.5 GPa. Each 1% of volume changes a by 0.32% and c by 0.35%.", "The r²SCAN+rVV10 gap changes by +20 meV when squeezed and by −20 meV when stretched, so dE/d ln V is −1.98 eV and dE/dP is 42.6 meV per GPa.", "The gap stays direct, so the least direct gap has nearly the same slope.", "Spin–orbit coupling closes the gap in r²SCAN+rVV10, so these values, which leave it out, may be far off."]}, "run_times": {"this_property": ["r²SCAN+rVV10 relaxation in a fixed cell, 7 runs (8 atoms, 392 k-points): from 9 s (1 step) to 23 s (3 steps) on 16 vCPUs (AMD EPYC), summing to 1.9 min.", "r²SCAN+rVV10 single point with band energies (8 atoms, 5×5×5 k-mesh, bands at 61 k-points): 24 s on 4 vCPUs (AMD EPYC).", "r²SCAN+rVV10 single point with band energies, 2 runs (8 atoms, 200 k-points, bands at 99 k-points): 12 to 17 s each on 16 vCPUs (AMD EPYC).", "Together these used 39 vCPU-minutes."]}}